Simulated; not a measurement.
{"formula": "GaAlN2", "space_group": "P-4m2", "property": "large polarons", "method": {"name": "r²SCAN, by Fröhlich's model and Feynman's solution of it, from the band masses, the Born charges and the vibrations at Γ", "program": "dft", "known_error": "In our tests on six simple semiconductors and halides, the electrons' coupling lay within 20% of the value that follows from measurements in five (listed by Devreese, arXiv:cond-mat/0004497) and was half of it in CuCl (whose measured phonon we took from memory), and holes, edges of d or f bands and compounds of Pb, Bi or Po weren't tested."}, "notes": ["Masses are in electron masses, at the polar phonons' energy from each band edge, and α is the Fröhlich coupling. The model leaves out short-range forces, which can trap a carrier whatever its α.", "The remaining notes are on the crystal's structure and ground state.", "The gap in r²SCAN is typically 20 to 30% too narrow, by our tests."], "caution": "The crystal's structure or ground state is in some doubt; see the notes after the results.", "structure": {"cell": {"a": 3.139, "c": 4.423}, "sites": [["Ga", "1a", 0, 0, 0], ["Al", "1c", 0.5, 0.5, 0.5], ["N", "2g", 0, 0.5, 0.2609]], "relaxed_in": "r²SCAN", "starting_structure": "a calculated one from the Open Quantum Materials Database"}, "values": {"electron_frohlich_coupling": 0.58, "electron_polaron_binding_meV": 58, "electron_polaron_mass_m_e": 0.31, "hole_frohlich_coupling": 1.23, "hole_polaron_binding_meV": 125, "hole_polaron_mass_m_e": 1.6, "mean_longitudinal_polar_phonon_meV": 100}, "ground_state": {"method": "r²SCAN", "program": "dft", "energy_above_hull_meV_per_atom": 16, "magnetic_order": "none"}, "notes_on_the_results": {"notes": ["ε∞ is 4.80 and ε₀ is 8.86, and 1/ε∞ − 1/ε₀, as a mean over directions, is 0.0953. The longitudinal polar modes that screen most lie at about 104 meV.", "Electrons, at Γ: the conductivity mass is 0.28, and α uses ⟨√m⟩² = 0.27. Summed over the polar modes, α is 0.58, and with a mean phonon of 100 meV the length √(ħ/2mω) is 11.9 Å. The polaron is bound by 58.3 meV, and its mass is 0.31.", "Holes, at Γ: the conductivity mass is 1.3, and α uses ⟨√m⟩² = 1.2, over 2 bands. Summed over the polar modes, α is 1.23, and with a mean phonon of 100 meV the length √(ħ/2mω) is 5.6 Å. That is only a few atomic spacings, so the model's values are rough. The polaron is bound by 125 meV, and its mass is 1.6. With the band's anisotropy, the coupling adds to the polaron's mass, to first order, as α = 1.39 would in a round band. By direction and band, the masses run from about 0.23 to 5.7 or more, so one mass stands for them only roughly. The band is no ellipsoid, and by a rough estimate its warping could change the polaron's mass by a tenth to a fifth.", "Each band within 0.12 eV of an edge is calculated out to 0.4 Å⁻¹ from it, and interpolated smoothly between the calculated directions. The conductivity mass is from the carriers' mean squared speed in those bands, by Boltzmann's weights. Their kT is set to two fifths of the phonons' energy, so that a parabolic band's current would be carried at that energy.", "For the coupling and the range of masses, a band is taken as a parabola in each direction, which understates α and the polaron's mass where it flattens further out. Where it doesn't reach the phonons' energy, the parabola is fitted where it comes nearest to that, and is rough. In the coupling, a split-off band counts by its Boltzmann factor at 300 K, or is left out if it's over 0.04 eV away and flat in some direction. A polaron's mass is the conductivity mass times the factor that Feynman's whole solution gives for the ellipsoid that best fits its band.", "The remaining notes are on the crystal's structure and ground state.", "Another structure of this formula, one from the Materials Project in space group P3m1, lies 8 meV per atom below the crystal."]}, "run_times": {"this_property": ["r²SCAN DFPT Γ-point phonons, permittivity and Born charges with their ground state (4 atoms, 192 k-points, further k-points of its own for the field's response): 11 s on 4 vCPUs (AMD EPYC).", "r²SCAN single point with band energies (4 atoms, 192 k-points, bands at 49 k-points): 4 s on 4 vCPUs (AMD EPYC).", "Together these used 60 vCPU-seconds."]}}